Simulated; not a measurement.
{"formula": "Cs2PdSe8", "space_group": "I4_1/acd", "property": "the gap in a hybrid whose share of exact exchange follows the crystal's screening", "method": {"name": "a dielectric-dependent hybrid, starting from the crystal as relaxed in r²SCAN+rVV10", "program": "dft", "run_in": "DD-r²SCANH with r²SCAN's spin–orbit coupling", "in_general": "DD-r²SCANH is r²SCAN with a share 1/ε∞ of exact exchange at every range. Elements beyond Ni bring spin–orbit coupling, except beside some lanthanides. Zero-point motion, narrowing wide gaps by up to 1 eV, is omitted. Allowing for both, over 39 solids (Riemelmoser et al., 2026, Nat. Commun. 17, 8323) its mean error was 0.1 eV for gaps under 4.5 eV and 0.4 above. HSE06 rivals it only below 2 eV. The DFT code gives the permittivity and the levels, and our own scripts find the band edges among them.", "caveats": ["This hybrid has no fitted number, but its authors chose r²SCAN as its base by agreement with measured band gaps, and this crystal may have been among those compared."]}, "caution": "Some of these results are doubtful; see the notes after them.", "values": {"band_gap_by_DD-r²SCANH_in_eV": 2.36, "excess_of_the_least_direct_gap_over_the_band_gap_by_DD-r²SCANH_in_eV": null, "electronic_permittivity_by_r²SCAN": 6.08}, "structure": {"origin_choice": 2, "cell": {"a": 15.015, "c": 12.819}, "sites": [["Cs", "16f", 0.1164, 0.3664, 0.125], ["Pd", "8a", 0, 0.25, 0.375], ["Se", "32g", 0.0295, 0.0902, 0.8856], ["Se", "32g", 0.0953, 0.0031, 0.343]], "relaxed_in": "r²SCAN+rVV10", "starting_structure": "a calculated one from the Materials Project"}, "notes_on_the_results": {"notes": ["The DFT code calculated the crystal as relaxed in r²SCAN+rVV10, with no atom moved, in the dielectric-dependent hybrid DD-r²SCANH, which here is r²SCAN with 16.5% exact exchange at every range.", "That share is the inverse of the electronic permittivity, which by perturbation theory in r²SCAN is 6.08, the mean of the principal values 5.21, 6.51 and 6.51.", "Band gap in DD-r²SCANH, with r²SCAN's change from spin–orbit coupling: 2.36 eV. Without the coupling the band gap is 2.36 eV, direct, at a point near k = (1, 0, 0.07). Here k is in the reciprocal axes of the conventional cell.", "The hybrid's own run with the coupling didn't finish, so the change that the coupling makes is r²SCAN's. Where that change is large, the gap may be up to 0.2 eV too wide. Whether it is direct with the coupling isn't known."], "on_the_method": {"caveats": ["The hybrid's own run with the coupling didn't finish, so the change that the coupling makes is r²SCAN's. Where that change is large, the gap may be up to 0.2 eV too wide."]}}, "run_times": {"this_calculation": ["r²SCAN DFPT permittivity and Born charges with their ground state (44 atoms, 3×3×3 k-mesh, further k-points of its own for the field's response): 9.3 min on 16 vCPUs (Intel Xeon).", "r²SCAN-based global hybrid single point with band energies (44 atoms, 4 k-points, bands at 1 k-point): 12 min on 32 vCPUs (Intel Xeon).", "r²SCAN+SOC single point with band energies (44 atoms, 4 k-points, with a search for the band edges over many further k-points): 1.8 min on 16 vCPUs (Intel Xeon).", "The DFT code, check of an input that wasn't run, unfinished: 12 s on 32 vCPUs (AMD EPYC).", "r²SCAN single point (44 atoms, 2×2×2 k-mesh): 28 s on 4 vCPUs (AMD EPYC).", "r²SCAN single point (44 atoms, 3×3×3 k-mesh): 36 s on 16 vCPUs (Intel Xeon).", "r²SCAN single point with band energies, 3 runs (44 atoms, 2×2×2 k-mesh): from 25 s (bands at 11 k-points) to 1.8 min (bands at 20 k-points) on 16 vCPUs, summing to 3.0 min.", "Together these used 10 vCPU-hours."]}}